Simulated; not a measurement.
{"formula": "Mg8ZnIn2", "space_group": "Immm", "property": "orbital make-up of the electronic states", "method": {"name": "r²SCAN, with Löwdin's projections of the states", "program": "our DFT code", "known_error": "In our tests on 61 crystals, our DFT code and VASP agreed within 0.05 eV on a centre and 1 point on a share nine times in ten, but another choice of orbitals often changes a share by 10 to 60% of itself, and typically moves a centre by 0.1 eV, or by 0.3 for an early metal's d and 0.7 for a metal's p."}, "notes": ["Our DFT code projects the states on free atoms' orbitals, made orthogonal by Löwdin's method, and our own script averages over energy, so counts and shares are approximate.", "A shell's centre is the mean energy of the middle 80% of its filled states, over all its element's atoms, and its marks are the means around their 10% and 90% points. Its count includes its share of the bonds, so a formally empty shell has one too.", "In our tests against measurement (in arXiv:1505.05245 and arXiv:2007.11150), r²SCAN put the d states of Zn and Cd 1.6 to 3.2 eV too high.", "Energies are from the Fermi level, and states are counted down to −17 eV. A shell may have gaps between its marks, so its centre is a mean and needn't be a level. Weight in a distant band can pull a mark far out, and the centre too.", "Densities of states are of both spins, and are converged to about 5%, except beside narrow peaks and in dips. Those at the Fermi level are averaged over about 0.1 eV, so beside a steep edge they take in its tail.", "These states are calculated without spin–orbit coupling, which would split In 5p."], "caution": "Some of these results are doubtful; see the notes after them.", "structure": {"cell": {"a": 4.951, "b": 6.617, "c": 14.682}, "sites": [["Mg", "4g", 0, 0.2454, 0], ["Mg", "4i", 0, 0, 0.1812], ["Mg", "8l", 0, 0.2411, 0.3608], ["Zn", "2b", 0, 0.5, 0.5], ["In", "4j", 0.5, 0, 0.3208]], "relaxed_in": "r²SCAN", "starting_structure": "a calculated one from the Alexandria database"}, "values": {"filled_shells": {"Zn 3d": {"electrons_per_atom": 10.0, "centre_eV": -7.59, "lower_mark_eV": -7.7, "upper_mark_eV": -7.5}, "In 5s": {"electrons_per_atom": 1.7, "centre_eV": -5.89, "lower_mark_eV": -7.9, "upper_mark_eV": -2.2}, "In 5p": {"electrons_per_atom": 3.9, "centre_eV": -2.57, "lower_mark_eV": -4.9, "upper_mark_eV": -0.6}}, "states_at_the_fermi_level_per_eV_per_atom": 0.31, "mean_states_per_eV_per_atom_in_ranges_from_the_fermi_level": {"−1.5 to 0 eV": 0.34, "−0.3 to 0 eV": 0.33, "0 to 0.3 eV": 0.31, "0 to 1.5 eV": 0.36}, "shares_at_the_fermi_level_percent": {"In 5p": 29, "In 5s": 3, "the rest": 67}, "states_at_the_fermi_level_per_eV_per_atom_of_its_element": {"Zn 3d": 0.004, "In 5s": 0.054, "In 5p": 0.51}}, "ground_state": {"method": "r²SCAN", "program": "our DFT code", "energy_above_hull_meV_per_atom": 32, "magnetic_order": "none"}, "notes_on_the_results": {"notes": ["Within 1.5 eV of the Fermi level the density of states, per eV and atom and averaged over about 0.1 eV, is highest (0.45) at the upper end of that range. Within 1.5 eV of the Fermi level it is lowest (0.30) at +0.20 eV.", "The rest of the states lies in shells that aren't named, such as most elements' outer s, or in no orbital, as between the atoms. At the Fermi level it is so large that the named shells are a poor description. Most metals' empty p shells aren't projected on, so their neighbours' counts and shares take in part of that weight."]}, "run_times": {"this_property": ["Our DFT code, r²SCAN single point with density of states (11 atoms, 8×8×8 k-mesh, 14×14×14 k-mesh for the density of states): 40 s on 16 vCPUs (AMD EPYC)."]}}